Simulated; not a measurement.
{"formula": "Ca2Sb2S5", "space_group": "P2_1/c", "property": "doping limits", "method": {"name": "r²SCAN+rVV10 supercells of the charged native defects, at one k-point, corrected for their size, and set against HSE06's band edges", "program": "VASP 6.6.1, with our DFT code for the band edges and the permittivity, and pydefect 0.10.1 for the correction", "known_error": "Where two crystals' limits differed by 0.75 eV or more, the one with the lower value had reached the higher measured carrier density in 26 of 26 p-type pairs, mostly against three oxides, and 36 of 47 n-type ones, and in wide gaps the limits can be too hopeful by 0.7 eV or more."}, "notes": ["The limits are from vacancies of Ca, Sb and S; interstitial Ca, Sb and S; the antisites S on Ca, S on Sb, Ca on S, Sb on Ca, Ca on Sb and Sb on S. Of the sites of S, only three were calculated. Net charges are in brackets, with any spin. With its electrons paired, each is taken at its usual charges, or, if it has none, at growing charges of both signs, up to one that is too great for it, and beyond 4 only as far as its ions' full charges lead. Unpaired electrons are tried where one of those states has a level for them. A listed state needn't be the defect's stable one anywhere in the gap, and at a high charge may include carriers that the host traps beside it. The supercell has 72 atoms, and its images lie 11.4 Å apart. There, at one mean-value k-point, away from Γ, VASP relaxed 95 defect structures with PBEsol, and then, with r²SCAN+rVV10, each defect's best at each charge that it held. A relaxation stops, often at its first step in the second functional, once it is predicted to gain under 4 meV more in the first or 8 meV in the second, and that gain is counted. One that runs out of steps may have up to 50 meV left. The size correction (after Kumagai and Oba) uses a static permittivity of 12.1 to 19.0 by axis.", "A limit is the Fermi level at which the first of these native defects costs nothing, and says nothing of whether a dopant dissolves or is shallow.", "The remaining notes are on the crystal's structure and ground state.", "The gap in r²SCAN+rVV10 is typically 20 to 30% too narrow, by our tests."], "values": {"host_band_gap_eV": 2.14, "p_type_limit_above_valence_band_eV": 0.12, "n_type_limit_below_conduction_band_eV": 0.57, "growth_for_these_limits": "the best for each doping", "are_only_lower_bounds": true}, "structure": {"cell": {"a": 15.04, "b": 5.689, "c": 11.33, "beta": 111.17}, "sites": [["Ca", "4e", 0.1059, 0.2211, 0.3068], ["Ca", "4e", 0.3342, 0.231, 0.1672], ["Sb", "4e", 0.124, 0.7421, 0.5721], ["Sb", "4e", 0.3846, 0.6596, 0.9467], ["S", "4e", 0.0976, 0.7225, 0.2754], ["S", "4e", 0.1209, 0.191, 0.0633], ["S", "4e", 0.2983, 0.7309, 0.1581], ["S", "4e", 0.3044, 0.2206, 0.4033], ["S", "4e", 0.4998, 0.0111, 0.6534]], "relaxed_in": "r²SCAN+rVV10", "starting_structure": "a measured one from the Crystallography Open Database"}, "ground_state": {"method": "r²SCAN+rVV10", "program": "our DFT code", "energy_above_hull_meV_per_atom": 1, "magnetic_order": "none"}, "notes_on_the_results": {"notes": ["Aligned by the mean electrostatic potential, HSE06's valence-band top lies 0.21 eV below r²SCAN+rVV10's, and its conduction-band bottom 0.21 eV above r²SCAN+rVV10's, whose gap is 1.72 eV with the supercell's settings. These values leave out spin–orbit coupling, which narrows the ground state's gap by 0.05 eV. The chemical potentials are bounded by the crystal's competing phases, calculated in our DFT code with r²SCAN+rVV10 at 0 K. Any lower form of its own formula is ignored.", "p-type limit: 0.12 eV, counted from the valence-band top into the gap. With the Fermi level there, Sb on Ca (+) costs nothing. By HSE06's edges that is too near the edge to tell whether p-type doping is hindered. This is in the growth that favours p-type doping most, with chemical potentials, counted from the elements at 0 K, of −4.97 eV for Ca, −0.80 eV for Sb and 0.00 eV for S, in equilibrium with elemental S, solid CaS from the Materials Project and solid Sb₂S₃ from the Materials Project.", "In that growth, with the Fermi level at the valence-band top, the formation energies, in the order in which the donors would pin it, are −0.12 eV for Sb on Ca (+), 0.12 eV for the S vacancy (2+), 0.52 eV for interstitial Sb (3+), 1.07 eV for Ca on S (4+), 0.96 eV for interstitial Ca (2+), 1.04 eV for interstitial Sb (2+, spin 1/2), 1.79 eV for S on Ca (3+, spin 1/2), 0.62 eV for S on Sb (+), 2.08 eV for Ca on S (3+, spin 1/2), 2.78 eV for S on Ca (4+), 1.45 eV for S on Ca (2+), 1.18 eV for the S vacancy (+, spin 1/2), 2.42 eV for Ca on S (2+), 1.29 eV for S on Ca (+, spin 1/2) and 3.81 eV for Ca on S (+, spin 1/2). Where a defect costs more at a greater charge, by these energies it never takes that charge with the Fermi level in the gap. Sb on Ca (+) has 7 S at 2.70 to 3.07 Å, where Ca had 7 S at 2.87 to 3.00 Å.", "n-type limit: 0.57 eV, counted from the conduction-band bottom into the gap. With the Fermi level there, the Ca vacancy (2−) costs nothing. This is in the growth that favours n-type doping most, with chemical potentials, counted from the elements at 0 K, of −4.44 eV for Ca, 0.00 eV for Sb and −0.53 eV for S, in equilibrium with elemental Sb, solid CaS from the Materials Project and solid Sb₂S₃ from the Materials Project.", "In that growth, with the Fermi level at the conduction-band bottom, the formation energies, in the order in which the acceptors would pin it, are −1.14 eV for the Ca vacancy (2−), −1.22 eV for the Sb vacancy (3−), −0.58 eV for interstitial S (2−), −0.19 eV for Ca on Sb (−), −0.75 eV for S on Ca (4−), −0.29 eV for the Sb vacancy (2−, spin 1/2), −0.28 eV for S on Ca (3−, spin 1/2), 0.39 eV for S on Ca (2−), 0.91 eV for the S vacancy (2−), 0.61 eV for interstitial S (−, spin 1/2), 0.91 eV for the Ca vacancy (−, spin 1/2), 4.31 eV for Ca on S (4−, spin 1), 1.16 eV for Sb on S (−), 4.23 eV for Ca on S (3−, spin 1/2), 1.88 eV for S on Ca (−, spin 1/2), 3.86 eV for Ca on S (2−) and 4.47 eV for Ca on S (−, spin 1/2). Where a defect costs more at a greater charge, by these energies it never takes that charge with the Fermi level in the gap. For Ca on S (5−) there is only a rough estimate from PBEsol, by which it would pin the Fermi level later. Around the Ca vacancy (2−), its 7 nearest S (at first 2.87 to 3.00 Å away) move by up to 0.3 Å outwards.", "Interstitial Sb (5+), interstitial Sb (4+), Sb on Ca (3+) and Sb on Ca (2+) are left out, since each doesn't hold that charge here, and takes electrons from the valence band or from distant atoms. The S vacancy (−) is left out, since it gave no energy, so a limit may in truth lie deeper in the gap. Whether a defect holds a charge was tested only in PBEsol or r²SCAN, so a state that is left out might be held with the Fermi level between r²SCAN's band edge and HSE06's. The p-type limit lies beyond r²SCAN's own band edge, so such a state could pin the Fermi level sooner. A hole or an electron in a wide orbital that is made of a band's own states is taken to move with that band's edge from r²SCAN to HSE06. The formation energies above include that change, which is 0.41 eV for S on Ca (4+) and 0.21 eV for the Ca vacancy (−, spin 1/2)."]}, "run_times": {"this_property": ["Our DFT code, r²SCAN single point (36 atoms, 12 k-points): 28 s on 4 vCPUs (AMD EPYC).", "Our DFT code, r²SCAN single point (36 atoms, 48 k-points): 23 s on 16 vCPUs (AMD EPYC).", "Our DFT code, r²SCAN single point with band energies, 6 runs (36 atoms, 12 k-points): from 13 s (bands at 10 k-points) to 52 s (bands at 60 k-points) on 16 vCPUs (AMD EPYC), summing to 2.6 min.", "Our DFT code, HSE06 single point with band energies (36 atoms, 12 k-points, bands at 2 k-points): 3.6 min on 32 vCPUs (Intel Xeon).", "Our DFT code, r²SCAN single point with band energies (36 atoms, 30 k-points, bands at 4 k-points): 25 s on 16 vCPUs (Intel Xeon).", "Our DFT code, r²SCAN DFPT Γ-point phonons, permittivity and Born charges with their ground state (36 atoms, 18 k-points): 92 min on 16 vCPUs (Intel Xeon).", "pydefect, finite-size charge corrections, 129 runs: 2 to 3 s each on 4 vCPUs, summing to 4.7 min.", "Its runs, timed or not, include those on the perfect crystal, and any on an element, but not those behind its hull of competing phases."]}}